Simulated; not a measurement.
{"formula": "LiGe2N3", "space_group": "Cmc2_1", "property": "electric field gradients and quadrupole couplings", "method": {"name": "r²SCAN", "program": "dft", "known_error": "In our tests on 74 crystals, 83 quadrupole couplings of various elements lay typically 10% from the measured ones, and within 25% four times in five, though small ones can be far off."}, "notes": ["The gradients are for atoms at rest. Vzz is the tensor's principal value of largest size. A coupling is the size of eQVzz/h, for the isotope's tabulated quadrupole moment Q (Stone, IAEA, INDC(NDS)-0833, 2021). A site's number counts its element's sites in the structure's order.", "The remaining notes are on the crystal's structure and ground state.", "The gap in r²SCAN is typically 20 to 30% too narrow, by our tests."], "caution": "Some of these results are doubtful; see the notes after them.", "values": {"sites": {"Li": {"Vzz_1e21_V_per_m2": -0.131, "asymmetry": 0.88, "isotope": "7Li", "quadrupole_coupling_size_MHz": 0.127, "highest_NQR_line_MHz": 0.071}, "Ge": {"Vzz_1e21_V_per_m2": -8.24, "asymmetry": 0.1, "isotope": "73Ge", "quadrupole_coupling_size_MHz": 39.0, "highest_NQR_line_MHz": 6.5}, "N1": {"Vzz_1e21_V_per_m2": 5.37, "asymmetry": 0.86, "Vzz_axis": "along a", "isotope": "14N", "quadrupole_coupling_size_MHz": 2.65, "highest_NQR_line_MHz": 2.56}, "N2": {"Vzz_1e21_V_per_m2": -5.99, "asymmetry": 0.05, "Vzz_axis": "at 76° to its shortest bond (to Ge)", "isotope": "14N", "quadrupole_coupling_size_MHz": 2.96, "highest_NQR_line_MHz": 2.26}}}, "structure": {"cell": {"a": 9.542, "b": 5.514, "c": 5.046}, "sites": [["Li", "4a", 0, 0.158, 0], ["Ge", "8b", 0.1635, 0.3332, 0.4952], ["N", "4a", 0, 0.2016, 0.5971], ["N", "8b", 0.1874, 0.3518, 0.1269]], "relaxed_in": "r²SCAN", "starting_structure": "a calculated one from the Materials Project"}, "ground_state": {"method": "r²SCAN", "program": "dft", "energy_above_hull_meV_per_atom": 0, "magnetic_order": "none"}, "notes_on_the_results": {"notes": ["By Löwdin's projections, N1's p orbital along the axis of Vzz holds 1.31 electrons, and the two across it 1.62 each on average; N2's p orbital along the axis of Vzz holds 1.70 electrons, and the two across it 1.38 each on average. These counts move charge from anions to cations, so they compare only between sites with like neighbours, and to about 0.03 electron. In our tests such counts followed large changes of a gradient, but not always those of about 10%.", "Where the asymmetry is near 1, Vzz's sign and axis say little."]}, "run_times": {"this_property": ["r²SCAN single point with electric field gradients (12 atoms, 288 k-points): 11 s on 4 vCPUs (AMD EPYC).", "r²SCAN single point (12 atoms, 288 k-points): 15 s on 4 vCPUs (AMD EPYC).", "Together these used 1.7 vCPU-minutes."]}}